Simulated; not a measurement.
{"formula": "CsTmS2", "space_group": "R-3m", "property": "band gap under pressure", "method": {"name": "r²SCAN+rVV10, from cells of slightly less and more volume with the shape and atoms relaxed, at 0 K", "program": "our DFT code", "known_error": "In our tests of r²SCAN on nine mostly stiff crystals without moments, the gap's dE/d ln V was on average 1.0 eV from the measured one and its dE/dP 7 meV per GPa, though a soft crystal's error per GPa can be many times that; none of those tests used our PAW files with 4f in the core."}, "notes": ["With 4f held in the core, the band edges are those of the other electrons, and the real crystal may have a 4f level between them.", "The remaining notes are on the crystal's structure and ground state.", "Tm is calculated as trivalent, with its 4f electrons held in the core, so their moment and levels are left out. Its PAW file is pslibrary's, regenerated with an added f projector that was set by agreement with VASP.", "Tm's empty 4f level may really lie below the conduction band, and narrow the gap.", "The gap in r²SCAN+rVV10 is usually too narrow, unless a real 4f level lies inside it."], "values": {"gap_slope_with_pressure_meV_per_GPa": -43.0, "gap_slope_with_log_volume_eV": 2.15, "least_direct_gap_slope_with_log_volume_eV": 1.51, "hydrostatic_bulk_modulus_GPa": 50.0}, "structure": {"cell": {"a": 3.995, "c": 23.999}, "sites": [["Cs", "3a", 0, 0, 0], ["Tm", "3b", 0, 0, 0.5], ["S", "6c", 0, 0, 0.2269]], "relaxed_in": "r²SCAN+rVV10", "starting_structure": "a calculated one from the Materials Project"}, "ground_state": {"method": "r²SCAN+rVV10", "program": "our DFT code", "energy_above_hull_meV_per_atom": 0, "band_gap_eV": 2.41, "magnetic_order_without_4f_moments": "none"}, "notes_on_the_results": {"notes": ["With 2% less and more volume (steps of 0.02 in ln V), and the shape and atoms relaxed, the pressure changes by +1.04 and −0.96 GPa, which is a bulk modulus of 50.0 GPa. Each 1% of volume changes a by 0.35% and c by 0.29%.", "The r²SCAN+rVV10 gap changes by −44 meV when squeezed and by +42 meV when stretched, so dE/d ln V is 2.15 eV and dE/dP is −43.0 meV per GPa.", "The least direct gap changes by −32 meV when squeezed and by +28 meV when stretched, so its dE/d ln V is 1.51 eV and its dE/dP is −30.2 meV per GPa."]}, "run_times": {"this_property": ["Our DFT code, r²SCAN+rVV10 relaxation in a fixed cell, 5 runs (4 atoms, 392 k-points): from 6 s (1 step) to 14 s (3 steps) on 4 vCPUs (AMD EPYC), summing to 50 s.", "Our DFT code, r²SCAN+rVV10 single point with band energies, 3 runs (4 atoms, 100 k-points): from 6 s (bands at 46 k-points) to 7 s (bands at 39 k-points) on 4 vCPUs (AMD EPYC), summing to 20 s.", "Together these used 4.7 vCPU-minutes."]}}